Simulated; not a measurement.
{"formula": "ScSb", "space_group": "Pm-3m", "property": "relaxed structure and formation energy", "method": {"name": "r²SCAN", "program": "dft", "known_error": "On compounds other than oxides and halides in our tests, it missed measured formation enthalpies by 0.06 eV per atom and volumes by 1.6% on average. Its competing phases and elements may have used any of our builds. Put on one zero, their energies agreed within 0.13 meV per atom in nine of ten, but about one magnetic run in fifty ended in another state."}, "notes": ["A learned potential took the relaxation's first steps, and DFT finished it. No distortion of lower symmetry was looked for, except any that an order of spins or orbitals brings, so the crystal may be unstable against one.", "The values with spin–orbit coupling rest on a further run, with no atom moved. All the others leave it out.", "The hull is built from a list of measured and predicted phases of these elements, in the same method. Most of those were relaxed by a learned potential and then loosely by DFT, which in a few left the potential's cell as it was.", "In our tests the cohesive energies of 22 transition metals missed by 0.4 eV per atom on average, and a compound carries its elements' errors in proportion.", "The states at the Fermi level are averaged over about 0.1 eV.", "The formation energy is relative to hcp Sc (ferromagnetic in r²SCAN, unlike the real metal; the moments lower that metal by about 40 meV per Sc atom) and rhombohedral Sb."], "caution": "Some of these results are doubtful; see the notes after them.", "structure": {"cell": {"a": 3.62}, "sites": [["Sc", "1a", 0, 0, 0], ["Sb", "1b", 0.5, 0.5, 0.5]], "relaxed_in": "r²SCAN", "before_relaxation": {"source": "a calculated one from the Open Quantum Materials Database", "space_group": "Pm-3m", "cell": {"a": 3.608}, "sites": [["Sc", "1a", 0, 0, 0], ["Sb", "1b", 0.5, 0.5, 0.5]]}}, "values": {"formation_energy_eV_per_atom": -0.669, "energy_above_hull_meV_per_atom": 452, "cohesive_energy_eV_per_atom": 3.95, "band_gap_eV": 0.0, "states_at_fermi_level_per_eV_per_atom": 0.78, "unenhanced_sommerfeld_coefficient_mJ_per_K2_per_mol_of_atoms": 1.83, "density_g_per_cm3": 5.84, "volume_Å3_per_atom": 23.72, "magnetic_order": "none", "formation_energy_with_spin_orbit_eV_per_atom": -0.67, "band_gap_with_spin_orbit_eV": 0.0, "states_at_fermi_level_with_spin_orbit_per_eV_per_atom": 0.72, "dimensions_of_bonding": 3, "is_polar": false, "nearest_neighbours_Å": {"Sc–Sb": 3.14}, "neighbours": {"Sc": "8 Sb at 3.14 Å and 6 Sc at 3.62 Å", "Sb": "8 Sc at 3.14 Å [cube]"}, "shortest_distances_of_other_pairs_Å": {"Sb–Sb": 3.62}, "lowest_mixture_of_other_formulas": [{"formula": "Sc4Sb3", "space_group": "I-43d", "share_of_atoms": 0.7, "formation_energy_eV_per_atom": -1.02, "structure_is_by_analogy": true}, {"formula": "ScSb2", "space_group": "Pnma", "share_of_atoms": 0.3, "formation_energy_eV_per_atom": -0.659, "structure_is_from": "Alexandria"}], "energy_above_that_mixture_meV_per_atom": 243}, "measured": ["Measured on ScSb (Fm-3m): cohesive energy 774 kJ/mol (heats of formation).", "Measured on ScSb (Fm-3m): cohesive energy 774 kJ/mol, or 4.01 eV per atom (heats of formation).", "Measured on ScSb (Fm-3m): formation enthalpy -224 kJ/mol (298 K, direct synthesis calorimetry).", "Measured on ScSb (Fm-3m): formation enthalpy -224 kJ/mol, or -1.161 eV/atom (298 K, direct synthesis calorimetry).", "Measured on ScSb (Fm-3m): volume 24.87 Å³/atom (diffraction).", "Measured on ScSb (Fm-3m): volume 25.14 Å³/atom (diffraction)."], "notes_on_the_results": {"notes": ["In a separate calculation of its elastic constants at 0 K, a strain lowered the structure's energy, so it came out mechanically unstable. These values are for it undistorted.", "The crystal lies 452 meV per atom above another structure of this formula, a measured one (COD 1527139) in space group Fm-3m. That structure has a formation energy of −1.121 eV per atom and 25.6 Å³ per atom, and is listed with 2 atoms in its primitive cell. On its own mesh of k-points, that structure's gap is zero in r²SCAN.", "No lower state came from starting with parallel or opposed spins."]}, "run_times": {"relaxation_and_ground_state": ["r²SCAN single point, 11 runs: from 4 s (2 atoms, 1,024 k-points, spin-polarised, light settings) to 10 s (4 atoms, 512 k-points, spin-polarised, light settings) on 4 vCPUs (AMD EPYC), summing to 77 s.", "r²SCAN relaxation, 2 runs (2 atoms, 4 steps): 7 s (2,048 k-points) and 9 s (4,394 k-points) on 4 vCPUs (AMD EPYC).", "r²SCAN single point with band energies (2 atoms, 11×11×11 k-mesh, bands at 176 k-points): 6 s on 4 vCPUs (AMD EPYC).", "r²SCAN single point with density of states (2 atoms, 2,916 k-points): 6 s on 4 vCPUs (AMD EPYC).", "r²SCAN+SOC single point with density of states (2 atoms, 2,916 k-points): 10 s on 4 vCPUs (AMD EPYC).", "Together these used 7.7 vCPU-minutes."]}}